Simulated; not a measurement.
{"formula": "Tl3Sc(BO3)2", "space_group": "P-3m1", "property": "relaxed structure and formation energy", "method": {"name": "r²SCAN", "program": "our DFT code", "known_error": "On oxides and halides in our tests, it missed measured formation enthalpies by 0.07 eV per atom and volumes by 1% on average. Its competing phases and elements may have used any of our builds. Put on one zero, their energies agreed within 0.13 meV per atom in nine of ten, but about one magnetic run in fifty ended in another state."}, "notes": ["A learned potential took the relaxation's first steps, and DFT finished it. No distortion of lower symmetry was looked for, except any that an order of spins or orbitals brings, so the crystal may be unstable against one.", "The values with spin–orbit coupling rest on a further run, with no atom moved. All the others leave it out. In our tests on six compounds, our DFT code and VASP differed by 0.01 eV per atom on average in the coupling's effect on the formation energy.", "The hull is built from a list of measured and predicted phases of these elements, in the same method. Most of those were relaxed by a learned potential and then loosely by DFT, which in a few left the potential's cell as it was.", "In our tests the cohesive energies of 22 transition metals missed by 0.4 eV per atom on average, and a compound carries its elements' errors in proportion.", "Without spin–orbit coupling, which lowers free atoms of Tl, Pb, Bi and Po, the cohesive energy is too high.", "A label such as Tl1 counts that element's sites, in the structure's order.", "Our list of phases has no other structure of this formula, so none was compared.", "The gap in r²SCAN is typically 20 to 30% too narrow, by our tests.", "With spin–orbit coupling a gap in r²SCAN is usually too narrow, so it needn't be nearer the real one than the gap without."], "structure": {"cell": {"a": 5.307, "c": 7.316}, "sites": [["Tl", "1a", 0, 0, 0], ["Tl", "2d", "1/3", "2/3", 0.2143], ["Sc", "1b", 0, 0, 0.5], ["B", "2d", "1/3", "2/3", 0.6693], ["O", "6i", 0.1835, 0.8165, 0.6717]], "relaxed_in": "r²SCAN", "before_relaxation": {"source": "a calculated one from the Alexandria database", "space_group": "P-3m1", "cell": {"a": 5.358, "c": 7.461}, "sites": [["Tl", "1a", 0, 0, 0], ["Tl", "2d", "1/3", "2/3", 0.2165], ["Sc", "1b", 0, 0, 0.5], ["B", "2d", "1/3", "2/3", 0.6676], ["O", "6i", 0.1837, 0.8163, 0.67]]}}, "values": {"formation_energy_eV_per_atom": -2.195, "energy_above_hull_meV_per_atom": 17, "cohesive_energy_eV_per_atom": 5.5, "band_gap_eV": 2.54, "gap_is_direct": false, "least_direct_gap_eV": 2.85, "density_g_per_cm3": 7.22, "volume_Å3_per_atom": 14.87, "magnetic_order": "none", "formation_energy_with_spin_orbit_eV_per_atom": -2.155, "band_gap_with_spin_orbit_eV": 2.38, "least_direct_gap_with_spin_orbit_eV": 2.68, "dimensions_of_bonding": 3, "is_polar": false, "nearest_neighbours_Å": {"B–O": 1.38, "Sc–O": 2.1, "Tl–O": 2.79}, "neighbours": {"Tl1": "6 O at 2.93 Å and 6 Tl at 3.44 Å", "Tl2": "6 O at 2.79 Å and 3 Tl at 3.44 Å", "Sc": "6 O at 2.10 Å [ScO₆ octahedron]", "B": "3 O at 1.38 Å", "O": "1 B at 1.38 Å, 1 Sc at 2.10 Å (B–O–Sc 143°) and 3 Tl (2 at 2.79 and 1 at 2.93 Å)"}, "shortest_distances_of_other_pairs_Å": {"Tl–Sc": 3.66}, "lowest_mixture_of_other_formulas": [{"formula": "TlBO2", "space_group": "P4_1", "share_of_atoms": 0.5, "formation_energy_eV_per_atom": -1.969, "structure_is_from": "the Materials Project"}, {"formula": "Tl3BO3", "space_group": "P6_3/m", "share_of_atoms": 0.292, "formation_energy_eV_per_atom": -1.454, "structure_is_from": "the Materials Project"}, {"formula": "Sc2O3", "space_group": "Ia-3", "share_of_atoms": 0.208, "formation_energy_eV_per_atom": -3.857, "structure_is_from": "the Materials Project"}], "energy_above_that_mixture_meV_per_atom": 17}, "notes_on_the_results": {"notes": ["Through its 6 O, Tl1 shares faces with 2 Sc, edges with 6 Tl, and corners with 6 B. Through its 6 O, Tl2 shares edges with 3 Tl, 3 Sc and 3 B, and corners with 6 Tl (Tl–O–Tl 145°). Through its 6 O, Sc shares faces with 2 Tl, edges with 6 Tl, and corners with 6 B. Through its 3 O, B shares edges with 3 Tl, and corners with 3 Tl and 3 Sc.", "The formation energy is relative to hcp Tl, hcp Sc (ferromagnetic in r²SCAN, unlike the real metal; the moments lower that metal by about 40 meV per Sc atom), α-rhombohedral B and O₂ molecules.", "No moments survive from a start with parallel spins.", "The band gap is indirect, from Γ to a point near k = (0.24, 0.24, 0.5). The least direct gap lies at a point near k = (0.25, 0.25, 0.5). Here k is in the reciprocal axes of the conventional cell."]}, "run_times": {"relaxation_and_ground_state": ["The learned potential PET-MAD, first guess at the structure, which DFT may not use (12 atoms): 14 s on 4 vCPUs (Intel Xeon).", "Our DFT code, r²SCAN single point, 2 runs (12 atoms): 6 s (75 k-points, spin-polarised) and 7 s (36 k-points) on 4 vCPUs.", "Our DFT code, r²SCAN relaxation (12 atoms, 75 k-points, 7 steps): 9 s on 4 vCPUs (AMD EPYC).", "Our DFT code, r²SCAN relaxation (12 atoms, 240 k-points, 2 steps): 7 s on 16 vCPUs (Intel Xeon).", "Our DFT code, r²SCAN single point with band energies, 3 runs (12 atoms, 72 k-points): from 11 s (bands at 15 k-points) to 13 s (bands at 32 k-points) on 4 vCPUs (Intel Xeon), summing to 37 s.", "Our DFT code, r²SCAN+SOC single point with band energies (12 atoms, 36 k-points, bands at 10 k-points): 19 s on 4 vCPUs (Intel Xeon).", "Our DFT code, r²SCAN+SOC single point with band energies (12 atoms, 36 k-points, with a search for the band edges over many further k-points): 9 s on 16 vCPUs (Intel Xeon).", "Together these used 10 vCPU-minutes."]}}